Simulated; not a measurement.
{"formula": "Ba4PdP2", "space_group": "I-42d", "property": "electronic permittivity and Born charges", "method": {"name": "HSE06 perturbation theory, with the ions held, on the structure from r²SCAN+rVV10", "program": "dft", "known_error": "In our tests of HSE06 on 19 crystals without moments, the electronic permittivity was typically 2% from the measured one, and at worst 35% too low."}, "notes": ["The structure's stability wasn't tested in HSE06."], "caution": "Some of these results are doubtful; see the notes after them.", "structure": {"cell": {"a": 9.713, "c": 9.706}, "sites": [["Ba", "16e", 0.0712, 0.1804, 0.3112], ["Pd", "4a", 0, 0, 0], ["P", "8d", 0.3744, 0.25, 0.125]], "relaxed_in": "r²SCAN+rVV10", "starting_structure": "a calculated one from the Alexandria database"}, "values": {"electronic_permittivity": null, "refractive_index": null, "principal_refractive_indices": null, "birefringence": null, "reflectance_below_the_gap": null, "electronic_polarisability_Å3_per_formula_unit": null, "electronic_permittivity_tensor": null, "born_charges_e": null}, "ground_state": {"method": "r²SCAN+rVV10", "program": "dft", "energy_above_hull_meV_per_atom": 0, "magnetic_order": "none"}, "notes_on_the_results": {"notes": ["Those differ slightly, which adds to the error of any difference between the runs, and can by itself fail a check.", "The numbers that follow are only as calculated, and are too unsure to count as results. The response to a field didn't converge with the k-points of our usual mesh, and no finer one was run.", "Electronic permittivity ε∞, with the ions held: 8.81 in the plane of a and b and 11.83 along c, with a mean of 9.81. Well below the gap and above the vibrations, the mean gives a refractive index of 3.133, and the birefringence is 0.471, with the higher index for a field along c.", "Born charges in e, as means over directions: Ba +2.46 (principal values +2.06, +2.50 and +2.83), Pd −1.60, P −4.12 (principal values −4.74, −3.82 and −3.80).", "Where the gap without exact exchange is narrow or closed, as it is here, HSE06's electronic permittivity can be far off.", "The remaining notes are on the crystal's structure and ground state.", "At its size, the gap in r²SCAN+rVV10 is typically 20 to 40% too narrow, by our tests, and can be under half the real one."]}, "run_times": {"this_property": ["HSE06 single point (14 atoms, 3×3×3 k-mesh): 33 s on 16 vCPUs (AMD EPYC).", "HSE06 DFPT permittivity and Born charges with their ground state (14 atoms, 3×3×3 k-mesh): 11 min on 32 vCPUs (Intel Xeon).", "r²SCAN DFPT permittivity and Born charges with their ground state (14 atoms, 3×3×3 k-mesh): 66 s on 16 vCPUs (AMD EPYC).", "r²SCAN DFPT permittivity and Born charges with their ground state (14 atoms, 5×5×5 k-mesh, further k-points of its own for the field's response): 73 s on 16 vCPUs (AMD EPYC).", "Together these used 6.8 vCPU-hours."]}}